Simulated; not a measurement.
{"formula": "La3LuCu2O8", "space_group": "P4mm", "property": "relaxed structure and formation energy", "method": {"name": "r²SCAN", "program": "dft", "known_error": "On oxides and halides in our tests, it missed measured formation enthalpies by 0.07 eV per atom and volumes by 1% on average. Its competing phases and elements may have used any of our builds. Put on one zero, their energies agreed within 0.13 meV per atom in nine of ten, but about one magnetic run in fifty ended in another state."}, "notes": ["A learned potential took the relaxation's first steps, and DFT finished it. No distortion of lower symmetry was looked for, except any that an order of spins or orbitals brings, so the crystal may be unstable against one.", "The hull is built from a list of measured and predicted phases of these elements, in the same method. Most of those were relaxed by a learned potential and then loosely by DFT, which in a few left the potential's cell as it was.", "In our tests the cohesive energies of 22 transition metals missed by 0.4 eV per atom on average, and a compound carries its elements' errors in proportion.", "A label such as La1 counts that element's sites, in the structure's order.", "The formation energy is relative to double hcp La, hcp Lu (ferromagnetic in r²SCAN, unlike the real metal; the moments lower that metal by about 25 meV per Lu atom), fcc Cu and O₂ molecules.", "Our list of phases has no other structure of this formula, so none was compared.", "Without a U, r²SCAN can turn an insulating oxide or halide with moments into a metal.", "r²SCAN can give a metal moments that are too large, or that the real one lacks, and can choose the wrong order."], "caution": "Some of these results are doubtful; see the notes after them.", "values": {"formation_energy_eV_per_atom": -2.865, "energy_above_hull_meV_per_atom": 35, "cohesive_energy_eV_per_atom": 6.2, "band_gap_eV": 0.0, "states_at_fermi_level_per_eV_per_atom": 0.02, "unenhanced_sommerfeld_coefficient_mJ_per_K2_per_mol_of_atoms": 0.06, "density_g_per_cm3": 7.35, "volume_Å3_per_atom": 13.67, "magnetic_order": "antiferromagnetic", "kind_of_order_is_decided_in_this_method": true, "net_moment_μB_per_formula_unit": 0.0, "dimensions_of_bonding": 3, "is_polar": true, "nearest_neighbours_Å": {"Cu–O": 1.97, "Lu–O": 2.24, "La–O": 2.35}, "neighbours": {"La1, La2 and La3": "8 O (4 at 2.35 to 2.36 and 4 at 2.72 to 2.73 Å) [LaO₈ cube]", "Lu": "8 O (4 at 2.24 and 4 at 2.61 Å) [LuO₈ cube]", "Cu1 and Cu2": "4 O at 1.97 Å [CuO₄ square]", "O1": "2 Cu at 1.97 Å (180° apart) and 4 La (2 at 2.72 and 2 at 2.73 Å)", "O2": "4 La (2 at 2.35 and 2 at 2.36 Å)", "O3": "2 Cu at 1.97 Å (178° apart), 2 Lu at 2.61 Å and 2 La at 2.73 Å", "O4": "2 Lu at 2.24 Å and 2 La at 2.36 Å"}, "shortest_distances_of_other_pairs_Å": {"Lu–Cu": 3.24, "La–Cu": 3.36, "La–Lu": 3.59, "La–La": 3.77, "Lu–Lu": 3.94, "Cu–Cu": 3.94}, "lowest_mixture_of_other_formulas": [{"formula": "La2CuO4", "space_group": "I4/mmm", "share_of_atoms": 0.75, "formation_energy_eV_per_atom": -2.874, "structure_is_from": "the Materials Project"}, {"formula": "Lu2O3", "space_group": "Ia-3", "share_of_atoms": 0.179, "formation_energy_eV_per_atom": -3.86, "structure_is_from": "the Materials Project"}, {"formula": "CuO", "space_group": "C2/c", "share_of_atoms": 0.071, "formation_energy_eV_per_atom": -0.771, "structure_is_from": "the Materials Project"}], "energy_above_that_mixture_meV_per_atom": 35}, "structure": {"cell": {"a": 3.938, "c": 12.342}, "sites": [["La", "1a", 0, 0, 0], ["La", "1a", 0, 0, 0.3053], ["La", "1b", 0.5, 0.5, 0.516], ["Lu", "1b", 0.5, 0.5, 0.807], ["Cu", "1a", 0, 0, 0.672], ["Cu", "1b", 0.5, 0.5, 0.1522], ["O", "2c", 0.5, 0, 0.1516], ["O", "2c", 0.5, 0, 0.4099], ["O", "2c", 0.5, 0, 0.6686], ["O", "2c", 0.5, 0, 0.8938]], "relaxed_in": "r²SCAN", "before_relaxation": {"source": "a guess, made by putting other elements into another crystal's structure, and relaxing or resizing it with learned potentials", "space_group": "P4mm", "cell": {"a": 3.925, "c": 12.313}, "sites": [["La", "1a", 0, 0, 0], ["La", "1a", 0, 0, 0.3032], ["La", "1b", 0.5, 0.5, 0.5151], ["Lu", "1b", 0.5, 0.5, 0.8058], ["Cu", "1a", 0, 0, 0.6712], ["Cu", "1b", 0.5, 0.5, 0.1513], ["O", "2c", 0.5, 0, 0.1507], ["O", "2c", 0.5, 0, 0.4093], ["O", "2c", 0.5, 0, 0.668], ["O", "2c", 0.5, 0, 0.8932]]}}, "notes_on_the_results": {"notes": ["The states at the Fermi level are averaged over about 0.1 eV. Its bands overlap so little that this average may be what gives it most of them, so they and the Sommerfeld coefficient are only rough.", "Through its 8 O, La1 shares a face with 1 La, edges with 4 La, 4 Lu and 4 Cu, and corners with 4 La. Through its 8 O, La2 shares a face with 1 La, edges with 8 La and 4 Cu, and corners with 4 La. Through its 8 O, La3 shares a face with 1 Lu, edges with 8 La and 4 Cu, and corners with 4 Lu. Through its 8 O, Lu shares a face with 1 La, edges with 4 La, 4 Lu and 4 Cu, and corners with 4 La. Through its 4 O, Cu1 shares edges with 4 La and 4 Lu, and corners with 4 Cu (Cu–O–Cu 178°). Through its 4 O, Cu2 shares edges with 8 La, and corners with 4 Cu (Cu–O–Cu 180°).", "The relaxed crystal is itself among the listed phases, one built by analogy with a form of La₃NdCu₂O₈.", "Any gap is under 0.05 eV, as the valence and conduction bands touch or nearly do. They are at most 0.03 eV apart."]}, "run_times": {"relaxation_and_ground_state": ["The learned potential PET-MAD, first guess at the structure, which DFT may not use (14 atoms): 11 s on 4 vCPUs (Intel Xeon).", "r²SCAN single point, 6 runs (14 atoms): from 18 s (144 k-points, light settings) to 46 s (50 k-points, spin-polarised) on 4 vCPUs (Intel Xeon), summing to 3.7 min.", "r²SCAN single point, 9 runs (spin-polarised): from 25 s (28 atoms, 72 k-points, light settings) to 63 s (14 atoms, 486 k-points) on 16 vCPUs (Intel Xeon), summing to 6.1 min.", "r²SCAN relaxation, 3 runs (spin-polarised): from 27 s (14 atoms, 196 k-points, 5 steps) to 54 s (28 atoms, 100 k-points, 5 steps) on 16 vCPUs (Intel Xeon), summing to 1.9 min.", "r²SCAN single point with band energies, 3 runs (28 atoms, 100 k-points, spin-polarised): from 39 s (bands at 14 k-points) to 3.5 min (bands at 96 k-points) on 16 vCPUs (Intel Xeon), summing to 5.1 min.", "Together these used 3.8 vCPU-hours."]}}